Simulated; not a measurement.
{"formula": "NaNb3O8", "space_group": "Pmmn", "property": "effective masses", "method": {"name": "r²SCAN without spin–orbit coupling or phonons, as the bare bands' conductivity masses, averaged over each edge's carriers at 300 K", "program": "The DFT code and BoltzTraP2 26.3.1", "known_error": "We have no test on bands as narrow as its holes', whose masses depend strongly on the functional, and whose real carriers often hop as small polarons, while in our tests the electrons' masses of 12 semiconductors were 8% off HSE06's."}, "notes": ["A carrier's mass is the harmonic mean over directions.", "The distance to the next band is the least at one k-point, among the states within 0.1 eV of the edge.", "Values are capped at 50 mₑ. A heavier mass is only rough, and the interpolation's noise can make it far too light.", "Coordinates of k are in the reciprocal axes of the conventional cell.", "The remaining notes are on the crystal's structure and ground state.", "A real form can lie above another if it is made at high pressure or temperature. DFT can also misrank two forms, as r²SCAN puts rutile above anatase, and hcp Co above bcc.", "In a wide-gap oxide of Ti, V, Nb, Ta, Mo or W, the gap in r²SCAN is typically 0 to 15% below the measured edge of absorption, by our tests."], "structure": {"origin_choice": 2, "cell": {"a": 3.78, "b": 8.802, "c": 10.251}, "sites": [["Na", "2a", 0.25, 0.25, 0.0693], ["Nb", "2b", 0.25, 0.75, 0.4813], ["Nb", "4e", 0.25, 0.0564, 0.7501], ["O", "2a", 0.25, 0.25, 0.577], ["O", "2a", 0.25, 0.25, 0.8441], ["O", "4e", 0.25, 0.578, 0.8758], ["O", "4e", 0.25, 0.5895, 0.3038], ["O", "4e", 0.25, 0.5924, 0.5943]], "relaxed_in": "r²SCAN", "starting_structure": "a calculated one from the Materials Project"}, "values": {"electron_mass_mₑ": 1.1, "electron_masses_by_direction_mₑ": {"along a": 0.6, "along b": 0.96, "along c": "over 50"}, "electron_density_of_states_mass_mₑ": 2.5, "effective_density_of_conduction_states_at_300_K_per_cm3": 1e+20, "conduction_bottom_at": "zone-boundary point k = (0, 0, 0.5)", "distance_to_the_next_conduction_band_eV": 0.0, "hole_mass_mₑ": 5.0, "hole_masses_by_direction_mₑ": {"along a": 2.9, "along b": 5.2, "along c": 15}, "hole_density_of_states_mass_mₑ": 6.4, "effective_density_of_valence_states_at_300_K_per_cm3": 4.1e+20, "valence_top_at": "zone-boundary point k = (0.5, 0.5, 0.5)", "distance_to_the_next_valence_band_eV": 0.0}, "ground_state": {"method": "r²SCAN", "program": "dft", "energy_above_hull_meV_per_atom": 23, "magnetic_order": "none"}, "notes_on_the_results": {"notes": ["Electrons, whose edge lies at the zone-boundary point k = (0, 0, 0.5): 0.60 mₑ along a, 0.96 along b and 150 along c, with a harmonic mean of 1.11. Their density-of-states mass, with all bands and valleys, is 2.54 mₑ. At the edge's own wavevector, the next band lies 0.02 eV higher. Among the states within 0.1 eV of the edge, that vertical distance falls to zero.", "Two bands meet at the valence top, to within 5 meV.", "The remaining notes are on the crystal's structure and ground state.", "The crystal lies 23 meV per atom above another structure of this formula, one built by analogy with a form of LiNb₃O₈, in space group P2_1/c."]}, "run_times": {"this_property": ["r²SCAN single point with band energies, 5 runs (24 atoms, 36 k-points): from 10 s (bands at 36 k-points) to 28 s (bands at 320 k-points) on 16 vCPUs, summing to 95 s.", "BoltzTraP2, band interpolation and Boltzmann transport (24 atoms, 8 bands, 395 irreducible k-points): 5 s on 4 vCPUs (AMD EPYC).", "Together these used 26 vCPU-minutes."]}}